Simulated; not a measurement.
{"formula": "LiPuSn2Se4", "space_group": "P2/m", "property": "effective masses", "method": {"name": "r²SCAN+rVV10 without spin–orbit coupling or phonons, as the bare bands' conductivity masses, averaged over each edge's carriers at 300 K", "program": "The DFT code and BoltzTraP2 26.3.1", "known_error": "We have no test on magnets or on bands as narrow as its electrons', whose masses depend strongly on the functional, and whose real carriers often hop as small polarons."}, "notes": ["A carrier's mass is the harmonic mean over directions.", "The distance to the next band is the least at one k-point, among the states within 0.1 eV of the edge.", "The moments are held in their order, which a real crystal may have lost at 300 K. Another order, even of nearly the same energy, can halve or double a heavy mass.", "In reality an actinide's 5f bands are much changed by spin–orbit coupling and by correlation, which are left out, so the figures for any edge that is made of them are only a rough guide.", "The remaining notes are on the crystal's structure and ground state.", "A partly filled 5f shell has several states in r²SCAN, and a calculation can end in one that is up to 0.1 eV per atom above the lowest, with another gap and another ranking of the magnetic orders.", "r²SCAN puts the filled 5f levels of plutonium too high and the empty ones too low, so the real gap may be much wider than r²SCAN's.", "r²SCAN+rVV10 can choose the wrong magnetic order, or give one to a crystal that really has none."], "caution": "Some of these results are doubtful; see the notes after them.", "structure": {"cell": {"a": 7.105, "b": 4.18, "c": 7.352, "beta": 108.87}, "sites": [["Li", "1a", 0, 0, 0], ["Pu", "1e", 0.5, 0.5, 0], ["Sn", "1f", 0, 0.5, 0.5], ["Sn", "1g", 0.5, 0, 0.5], ["Se", "2m", 0.2499, 0, 0.7634], ["Se", "2n", 0.2448, 0.5, 0.2362]], "relaxed_in": "r²SCAN+rVV10", "starting_structure": "a calculated one from the Alexandria database"}, "values": {"electron_mass_mₑ": 4.7, "electron_masses_by_direction_mₑ": {"along [101]": 3.1, "along b": 3.6, "along [10−1]": 23}, "electron_density_of_states_mass_mₑ": 5.0, "effective_density_of_conduction_states_at_300_K_per_cm3": 2.8e+20, "distance_to_the_next_conduction_band_of_its_spin_eV": 0.0, "hole_mass_mₑ": 0.46, "hole_masses_by_direction_mₑ": {"at 6° from [10−1]": 0.21, "at 8° from [101]": 0.95, "along b": 1.6}, "hole_density_of_states_mass_mₑ": 0.58, "effective_density_of_valence_states_at_300_K_per_cm3": 1.1e+19, "distance_to_the_next_valence_band_of_its_spin_eV": 0.27}, "ground_state": {"method": "r²SCAN+rVV10", "program": "dft", "energy_above_hull_meV_per_atom": 81, "magnetic_order": "antiferromagnetic"}, "notes_on_the_results": {"notes": ["HSE06 puts a band edge in another valley, so the masses may differ from these.", "The gap of these bands, 0.31 eV, is well under HSE06's, 1.16, so a light band's mass is probably too light.", "The magnetic cell is twice as large as the crystal's primitive cell. That folds the bands, so the next band can be the same one, brought from another wavevector.", "The remaining notes are on the crystal's structure and ground state.", "The ground state's moments on plutonium are the spins alone, without the orbital moments that spin–orbit coupling brings. The real moments on plutonium, and their order, may be quite different, or they may vanish."]}, "run_times": {"this_property": ["r²SCAN+rVV10 single point with band energies, 6 runs (16 atoms, 100 k-points, spin-polarised): from 2.8 min (bands at 320 k-points) to 5.5 min (bands at 260 k-points) on 16 vCPUs, summing to 26 min.", "BoltzTraP2, band interpolation and Boltzmann transport (16 atoms, 10 bands, 792 irreducible k-points): 17 s on 4 vCPUs (AMD EPYC).", "Together these used 7.0 vCPU-hours."]}}